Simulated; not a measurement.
{"formula": "AuGaSi", "space_group": "C2/m", "property": "band gap", "method": {"name": "HSE06, without phonons or spin–orbit coupling", "program": "dft", "known_error": "In our tests HSE06 closed several narrow gaps, of up to 0.3 eV, and an optical one of 0.75 eV. A zero can also be false where the real crystal has a lower symmetry."}, "structure": {"cell": {"a": 8.576, "b": 3.728, "c": 6.902, "beta": 98.38}, "sites": [["Au", "4i", 0.0414, 0, 0.2945], ["Ga", "4i", 0.3448, 0, 0.3988], ["Si", "4i", 0.1667, 0, 0.9935]], "relaxed_in": "r²SCAN", "starting_structure": "a calculated one from the Alexandria database"}, "values": {"band_gap_eV": 0.0, "band_gap_with_spin_orbit_eV": null}, "ground_state": {"method": "r²SCAN", "program": "dft", "energy_above_hull_meV_per_atom": 125, "band_gap_eV": 0.0, "band_gap_with_spin_orbit_eV": 0.0, "magnetic_order": "none"}, "notes_on_the_results": {"notes": ["HSE06 with spin–orbit coupling wasn't run, since so plain a metal would have no gap with it either."]}, "run_times": {"this_property": ["HSE06 single point with band energies (6 atoms, 196 k-points, bands at 10 k-points): 23 s on 16 vCPUs (AMD EPYC)."]}}